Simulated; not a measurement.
{"formula": "Ti5Si4", "space_group": "Pnma", "property": "Raman spectrum", "method": {"name": "harmonic modes at Γ, from force constants by perturbation theory in r²SCAN", "program": "The DFT code, with our own scripts for the modes and their symmetries", "known_error": "In our tests on 8 metals, half of 23 measured Raman lines were met within 2.1%, but three were 13 to 15% off."}, "notes": ["Only a few kinds of bond are examined in naming a mode's motion, so it may also stretch others.", "The lines' areas aren't calculated.", "The k-points can move a metal's low modes far: in our tests a denser mesh raised one by half in one metal, and made a large imaginary one real in another."], "caution": "Some of these results are doubtful; see the notes after them.", "values": {"lines_allowed_by_symmetry": 54, "strongest_line_cm-1": null, "strongest_line_percent_of_area": null, "strongest_line_efficiency_1e-9_per_cm_per_sr": null, "total_efficiency_1e-9_per_cm_per_sr": null, "lines": [{"frequency_cm-1": 98, "symmetry": "Ag", "kinetic_energy_and_motion": "Ti 70%, Si 30%"}, {"frequency_cm-1": 119, "symmetry": "B2g", "kinetic_energy_and_motion": "Ti 70%, Si 30%"}, {"frequency_cm-1": 148, "symmetry": "B3g", "kinetic_energy_and_motion": "Ti 73%, Si 27%"}, {"frequency_cm-1": 153, "symmetry": "B2g", "kinetic_energy_and_motion": "Ti 81%, Si 19%"}, {"frequency_cm-1": 156, "symmetry": "B1g", "kinetic_energy_and_motion": "Ti 76%, Si 24%"}, {"frequency_cm-1": 160, "symmetry": "B3g", "kinetic_energy_and_motion": "Ti 75%, Si 25%"}, {"frequency_cm-1": 168, "symmetry": "Ag", "kinetic_energy_and_motion": "Ti 79%, Si 21%"}, {"frequency_cm-1": 178, "symmetry": "B3g", "kinetic_energy_and_motion": "Ti 78%, Si 22%"}, {"frequency_cm-1": 184, "symmetry": "B1g", "kinetic_energy_and_motion": "Ti 85%"}, {"frequency_cm-1": 187, "symmetry": "B2g", "kinetic_energy_and_motion": "Ti 82%, Si 18%"}, {"frequency_cm-1": 193, "symmetry": "Ag", "kinetic_energy_and_motion": "Ti 87%"}, {"frequency_cm-1": 200, "symmetry": "B1g", "kinetic_energy_and_motion": "Ti 83%, Si 17%"}, {"frequency_cm-1": 207, "symmetry": "B2g", "kinetic_energy_and_motion": "Ti 77%, Si 23%"}, {"frequency_cm-1": 207, "symmetry": "Ag", "kinetic_energy_and_motion": "Ti 86%"}, {"frequency_cm-1": 210, "symmetry": "B3g", "kinetic_energy_and_motion": "Ti 80%, Si 20%"}, {"frequency_cm-1": 213, "symmetry": "B1g", "kinetic_energy_and_motion": "Ti 59%, Si 41%"}, {"frequency_cm-1": 223, "symmetry": "B2g", "kinetic_energy_and_motion": "Ti 96%"}, {"frequency_cm-1": 225, "symmetry": "B3g", "kinetic_energy_and_motion": "Ti 90%"}, {"frequency_cm-1": 231, "symmetry": "Ag", "kinetic_energy_and_motion": "Ti 72%, Si 28%"}, {"frequency_cm-1": 239, "symmetry": "B1g", "kinetic_energy_and_motion": "Ti 71%, Si 29%"}, {"frequency_cm-1": 242, "symmetry": "Ag", "kinetic_energy_and_motion": "Ti 70%, Si 30%"}, {"frequency_cm-1": 242, "symmetry": "B1g", "kinetic_energy_and_motion": "Ti 92%"}, {"frequency_cm-1": 247, "symmetry": "B3g", "kinetic_energy_and_motion": "Ti 96%"}, {"frequency_cm-1": 252, "symmetry": "B2g", "kinetic_energy_and_motion": "Ti 65%, Si 35%"}, {"frequency_cm-1": 267, "symmetry": "B2g", "kinetic_energy_and_motion": "Ti 78%, Si 22%"}, {"frequency_cm-1": 268, "symmetry": "Ag", "kinetic_energy_and_motion": "Ti 52%, Si 48%"}, {"frequency_cm-1": 270, "symmetry": "B1g", "kinetic_energy_and_motion": "Ti 87%"}, {"frequency_cm-1": 274, "symmetry": "Ag", "kinetic_energy_and_motion": "Ti 57%, Si 43%"}, {"frequency_cm-1": 282, "symmetry": "B2g", "kinetic_energy_and_motion": "Si 78%, Ti 22%; stretches Ti–Si"}, {"frequency_cm-1": 288, "symmetry": "Ag", "kinetic_energy_and_motion": "Ti 70%, Si 30%"}, {"frequency_cm-1": 294, "symmetry": "B3g", "kinetic_energy_and_motion": "Ti 60%, Si 40%"}, {"frequency_cm-1": 296, "symmetry": "B1g", "kinetic_energy_and_motion": "Si 52%, Ti 48%; stretches Ti–Si"}, {"frequency_cm-1": 300, "symmetry": "B3g", "kinetic_energy_and_motion": "Si 56%, Ti 44%; stretches Ti–Si"}, {"frequency_cm-1": 308, "symmetry": "B2g", "kinetic_energy_and_motion": "Ti 87%"}, {"frequency_cm-1": 328, "symmetry": "B3g", "kinetic_energy_and_motion": "Si 76%, Ti 24%; stretches Ti–Si"}, {"frequency_cm-1": 330, "symmetry": "B1g", "kinetic_energy_and_motion": "Si 82%, Ti 18%; stretches Ti–Si"}, {"frequency_cm-1": 332, "symmetry": "B2g", "kinetic_energy_and_motion": "Si 69%, Ti 31%; stretches Ti–Si"}, {"frequency_cm-1": 335, "symmetry": "Ag", "kinetic_energy_and_motion": "Si 71%, Ti 29%; stretches Ti–Si"}, {"frequency_cm-1": 349, "symmetry": "B1g", "kinetic_energy_and_motion": "Si 77%, Ti 23%; stretches Ti–Si"}, {"frequency_cm-1": 350, "symmetry": "Ag", "kinetic_energy_and_motion": "Si 67%, Ti 33%; stretches Ti–Si"}, {"frequency_cm-1": 352, "symmetry": "B3g", "kinetic_energy_and_motion": "Si 68%, Ti 32%; stretches Ti–Si"}, {"frequency_cm-1": 353, "symmetry": "B2g", "kinetic_energy_and_motion": "Si 70%, Ti 30%; stretches Ti–Si"}, {"frequency_cm-1": 375, "symmetry": "Ag", "kinetic_energy_and_motion": "Si 76%, Ti 24%; stretches Ti–Si"}, {"frequency_cm-1": 378, "symmetry": "B1g", "kinetic_energy_and_motion": "Si 72%, Ti 28%; stretches Ti–Si"}, {"frequency_cm-1": 383, "symmetry": "B3g", "kinetic_energy_and_motion": "Si 73%, Ti 27%; stretches Ti–Si"}, {"frequency_cm-1": 386, "symmetry": "B2g", "kinetic_energy_and_motion": "Si 83%, Ti 17%; stretches Ti–Si"}, {"frequency_cm-1": 406, "symmetry": "B2g", "kinetic_energy_and_motion": "Si 66%, Ti 34%; stretches Ti–Si"}, {"frequency_cm-1": 414, "symmetry": "Ag", "kinetic_energy_and_motion": "Si 62%, Ti 38%; stretches Ti–Si"}, {"frequency_cm-1": 430, "symmetry": "B2g", "kinetic_energy_and_motion": "Si 85%, Ti 15%; stretches Ti–Si"}, {"frequency_cm-1": 435, "symmetry": "Ag", "kinetic_energy_and_motion": "Si 78%, Ti 22%; stretches Ti–Si"}, {"frequency_cm-1": 439, "symmetry": "B3g", "kinetic_energy_and_motion": "Si 77%, Ti 23%; stretches Ti–Si"}, {"frequency_cm-1": 447, "symmetry": "B1g", "kinetic_energy_and_motion": "Si 71%, Ti 29%; stretches Ti–Si"}, {"frequency_cm-1": 484, "symmetry": "Ag", "kinetic_energy_and_motion": "Si 88%; stretches Ti–Si"}, {"frequency_cm-1": 497, "symmetry": "B2g", "kinetic_energy_and_motion": "Si 85%, Ti 15%; stretches Ti–Si"}], "optical_modes_by_where_symmetry_allows_them": {"Raman": "15Ag + 12B1g + 15B2g + 12B3g", "infrared": "14B1u + 11B2u + 14B3u", "neither Raman nor infrared": "12Au"}}, "structure": {"cell": {"a": 6.488, "b": 12.638, "c": 6.62}, "sites": [["Ti", "4c", 0.1643, 0.25, 0.0039], ["Ti", "8d", 0.0019, 0.0958, 0.6768], ["Ti", "8d", 0.1594, 0.6261, 0.8271], ["Si", "4c", 0.0397, 0.25, 0.3926], ["Si", "4c", 0.2997, 0.25, 0.6426], ["Si", "8d", 0.1743, 0.0381, 0.0339]], "relaxed_in": "r²SCAN", "starting_structure": "a calculated one from the Materials Cloud three-dimensional crystals database, as copied in the data set Massive Atomic Diversity"}, "ground_state": {"method": "r²SCAN", "program": "dft", "energy_above_hull_meV_per_atom": 0, "magnetic_order": "none"}, "notes_on_the_results": {"notes": ["In r²SCAN the crystal has no gap, so any laser would be in resonance.", "A separate calculation of its harmonic spectrum, by frozen waves, found no imaginary mode at its own wavevectors."]}, "run_times": {"this_property": ["r²SCAN DFPT Γ-point phonons with their ground state (36 atoms, 180 k-points): 3.3 h on 16 vCPUs (AMD EPYC)."]}}